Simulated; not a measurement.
{"formula": "LaMg9Rh3", "space_group": "C2/m", "property": "Bader charges", "method": {"name": "r²SCAN, with Bader's analysis of the density", "program": "our DFT code", "known_error": "In our tests on over 100 crystals, our DFT code's and VASP's mean charges of an element differed by 0.01 e in the median, and by about 0.3 e at most, in perchlorates, where our DFT code's match a calculation with all the electrons."}, "notes": ["Sites are numbered by element in the order of the structure's list, and are given only where an element's atoms differ by 0.05 e or more.", "A Bader charge is not an oxidation state: in a salt it's usually smaller, and in an alloy it also counts how the atoms share the space.", "Our own script averages the atoms' charges, and gives any maximum of the density on a bond between two like atoms of a non-metal or metalloid to those atoms.", "Electrons between the atoms, as in an electride, count as an atom's unless the density has a maximum there."], "structure": {"cell": {"a": 5.662, "b": 13.594, "c": 7.273, "beta": 112.75}, "sites": [["La", "2a", 0, 0, 0], ["Mg", "2d", 0, 0.5, 0.5], ["Mg", "8j", 0.1185, 0.3853, 0.2134], ["Mg", "8j", 0.1491, 0.1769, 0.3252], ["Rh", "2c", 0, 0, 0.5], ["Rh", "4e", 0.25, 0.25, 0]], "relaxed_in": "r²SCAN", "starting_structure": "a calculated one from the Alexandria database"}, "values": {"mean_charges_e": {"La": 1.17, "Mg": 1.21, "Rh": -4.02}, "charges_of_unlike_sites_e": {"Mg1": 1.08, "Mg2": 1.26, "Mg3": 1.19, "Rh1": -5.46, "Rh2": -3.31}, "mean_basin_volumes_Å3": {"La": 26.2, "Mg": 9.6, "Rh": 48.4}}, "ground_state": {"method": "r²SCAN", "program": "our DFT code", "energy_above_hull_meV_per_atom": 77, "magnetic_order": "none"}, "run_times": {"this_property": ["Our DFT code, r²SCAN single point with Bader charges (13 atoms, 420 k-points): 24 s on 16 vCPUs (Intel Xeon)."]}}